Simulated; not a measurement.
{"formula": "ZrCu4Zn8", "space_group": "I4/mmm", "property": "Bader charges", "method": {"name": "r²SCAN, with Bader's analysis of the density", "program": "our DFT code", "known_error": "In our tests on over 100 crystals, our DFT code's and VASP's mean charges of an element differed by 0.01 e in the median, and by about 0.3 e at most, in perchlorates, where our DFT code's match a calculation with all the electrons."}, "notes": ["Sites are numbered by element in the order of the structure's list, and are given only where an element's atoms differ by 0.05 e or more.", "A Bader charge is not an oxidation state: in a salt it's usually smaller, and in an alloy it also counts how the atoms share the space.", "Our own script averages the atoms' charges, and gives any maximum of the density on a bond between two like atoms of a non-metal or metalloid to those atoms.", "Electrons between the atoms, as in an electride, count as an atom's unless the density has a maximum there."], "values": {"mean_charges_e": {"Zr": 1.52, "Cu": -0.31, "Zn": -0.04}, "charges_of_unlike_sites_e": {"Zn1": 0.01, "Zn2": -0.09}, "mean_basin_volumes_Å3": {"Zr": 15.6, "Cu": 12.9, "Zn": 13.9}}, "structure": {"cell": {"a": 8.563, "c": 4.86}, "sites": [["Zr", "2a", 0, 0, 0], ["Cu", "8f", 0.25, 0.25, 0.25], ["Zn", "8i", 0.3459, 0, 0], ["Zn", "8j", 0.2853, 0.5, 0]], "relaxed_in": "r²SCAN", "starting_structure": "a calculated one from the Alexandria database"}, "ground_state": {"method": "r²SCAN", "program": "our DFT code", "energy_above_hull_meV_per_atom": 0, "magnetic_order": "none"}, "run_times": {"this_property": ["Our DFT code, r²SCAN single point with Bader charges (13 atoms, 500 k-points): 37 s on 4 vCPUs (AMD EPYC)."]}}